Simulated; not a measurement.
{"fragment": "CH3C(CH3)N", "formula": "C3H6N", "face": "TiN(100)", "about": "Part of a network of reactions for the thermal atomic layer deposition of TiN on itself. The slab was cut from the crystal at rev-vdW-DF2's lattice (a = 4.230 Å), and is 6.4 Å thick, with its lowest 50% of atoms held and N and Ti outermost. In rev-vdW-DF2 it had the lowest surface energy of 6 endings with the film's own formula, of 6 low-index faces that aren't polar, each in its smallest cell. In rev-vdW-DF2's tests of this slab with Cl, CO and an adatom, a finer k-mesh than the energies' moved an energy of adsorption by up to 0.03 eV (1.4%), a wider cell (where the site was the same) by 0.010 eV (0.5%), and more held layers by 0.12 eV (6.2%), where the percentages are of those energies' mean size. Its low work function can bring the program's warning of density in the vacuum, but 7.5 Å more vacuum moved the energies of NH₃, NH₂ and Br by under 0.001 eV (0.1% of their binding). Vibrations are taken on a rigid slab, so by the reduced mass the stretch of a bond to one of its N, other than H's, can be a quarter or more too low.", "method": "Plane-wave PAW DFT. rev-vdW-DF2 made the structures and vibrations, from starts that learned potentials proposed, and r²SCAN+rVV10, optB88-vdW and RPBE are single points on those structures. optB88-vdW is close kin to rev-vdW-DF2, so their agreement shows little, and RPBE has no dispersion, so it binds large fragments too weakly. A star marks what is adsorbed. Each fragment is alone in its cell on a clean face, where a film that grows is crowded and rough. Energies are electronic, with no zero-point energy unless they say so. The slab is Ti48N48, with its lowest 48 atoms held, in a cell of 1.07 nm² by 25 Å, with a dipole correction. Its k-mesh is 2×2 shifted for structures and 3×3 for energies, which are extrapolated from a Gaussian smearing of 0.2 eV. Each energy had a search for lower electronic states. rev-vdW-DF2's also tested for a magnet, and the other methods have spin only where it found one. Free molecules and solids were relaxed in rev-vdW-DF2 too, in cells and meshes of their own, and each method has one cutoff for them and the slab. Atoms count as bonded within 1.22 times the sum of their covalent radii plus 0.1 Å, and hollows of different stacking aren't told apart. Wavenumbers are with the slab held still, so by the reduced mass the stretch of a bond to one of its atoms is too low, by up to about half where that atom is much the lighter.", "search": "The learned potential PET-MAD relaxed 112 starts, which were made by docking it at random sites. It then tried 64 changes to the lowest. Another learned potential relaxed 144 more starts. DFT relaxed 5 of the proposed structures.", "known_errors": ["Against 9 binding energies of H, O and small molecules on Ru, Rh and Ir, derived from measurements, the mean absolute error was 0.33 eV (29% of the mean size) in rev-vdW-DF2, 0.49 (43%) in r²SCAN+rVV10, 0.33 (29%) in optB88-vdW and 0.29 (25%) in RPBE. In rev-vdW-DF2, all of them were too strong. RPBE's error is mostly that of NH₃ and two alkanes, which it binds too weakly or not at all. In rev-vdW-DF2, 7 differences between them of over 0.2 eV (0.61 on average) were 25% off, and 100% had the right sign. So rev-vdW-DF2 missed our pass mark (0.2 eV and 25%, with differences under 50% off and 85% right in sign). Trends between faces are barely tested. No measured case had a halogen, a precursor or a large ligand, or was on Mo or a compound.", "A random 75 early fragments were searched again, about three times as hard and from another seed. In rev-vdW-DF2 that found a state over 0.1 eV lower (3% of a mean formation energy) in 6 of them, by at most 0.8 eV. The larger ones among them had had about 50 to 65 starts on PET-MAD, where later ones have 112."], "formation_energy_eV": {"reaction": "3 CH4(g) + NH3(g) → CH3C(CH3)N* + 4.5 H2(g)", "rev-vdW-DF2": 2.55, "r²SCAN+rVV10": 2.8, "optB88-vdW": 2.35, "RPBE": 3.39, "range": "1.04 eV, 38% of their mean size (0.45 eV without RPBE)", "signs": "agree"}, "in_rev-vdW-DF2": {"bonded": "N to 1 Ti", "bonds_to_the_slab_Å": {"N10–Ti(s)": [1.9]}, "own_bonds_Å": {"C1–C5": 1.52, "C5–C6": 1.52, "C5–N10": 1.26}, "bader_charge_e": -0.52, "bader_charges_e": {"C1": 0.0, "C5": 0.74, "C6": 0.01, "N10": -1.3}, "work_function_eV": {"clean": 3.17, "with_it": 2.96}, "d_band_centre_of_the_bonded_atoms_when_clean_eV": 0.79, "largest_move_of_a_slab_atom_Å": 0.34, "wavenumbers_cm-1": "15 30 45 99 136 148 205 224 431 462 531 813 880 881 1050 1065 1164 1322 1333 1412 1416 1422 1435 1666 2921 2927 2973 2977 3027 3040", "structure_Å": "C1 0.00 0.00 3.77; H2 0.15 -0.66 2.90; H3 -0.84 -0.38 4.37; H4 0.89 -0.04 4.41; C5 -0.26 1.42 3.31; C6 -0.47 2.44 4.42; H7 -0.65 3.43 3.99; H8 -1.33 2.15 5.05; H9 0.41 2.48 5.08; N10 -0.31 1.74 2.09; Ti(s) -0.31 1.79 0.18"}, "run_times": ["a search for a fragment's poses with the learned potential PET-MAD (106 atoms): 503 s on 16 vCPUs (Intel Xeon).", "relaxations with a learned potential, and not DFT (106 atoms): 32 s on one shared H100.", "rev-vdW-DF2 relaxation of a slab, 6 runs (96 to 106 atoms): 72 to 455 s each on 16 vCPUs (AMD EPYC, Intel Xeon).", "rev-vdW-DF2 single point on a slab, with a search for lower electronic states, 3 runs (96 to 106 atoms): 53 to 339 s each on 16 vCPUs (AMD EPYC, Intel Xeon).", "r²SCAN+rVV10 single point on a slab, with a search for lower electronic states, 2 runs (96 to 106 atoms): 141 to 243 s each on 16 vCPUs (AMD EPYC, Intel Xeon).", "optB88-vdW single point on a slab, with a search for lower electronic states, 2 runs (96 to 106 atoms): 53 to 221 s each on 16 vCPUs (AMD EPYC, Intel Xeon).", "RPBE single point on a slab, with a search for lower electronic states, 2 runs (96 to 106 atoms): 47 to 125 s each on 16 vCPUs (AMD EPYC, Intel Xeon).", "rev-vdW-DF2 force constants of an adsorbate by finite differences in the DFT code, 2 runs (106 atoms): 536 to 654 s each on 16 vCPUs (AMD EPYC, Intel Xeon)."]}